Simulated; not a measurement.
{"fragment": "Al(CH3)ClF", "formula": "AlCH3ClF", "face": "Al₃Ta(110)", "about": "Part of a network of reactions for the thermal atomic layer deposition of Al3Ta on itself. The slab was cut from the crystal at rev-vdW-DF2's lattice (a = 3.846, c = 8.550 Å), and is 8.1 Å thick, with its lowest 57% of atoms held and Al outermost. In rev-vdW-DF2 it had the lowest surface energy of 23 endings of 9 low-index faces that aren't polar, each in its smallest cell, at chemical potentials midway between those of the film's equilibria with its two neighbouring solids. In rev-vdW-DF2's tests of this slab with Cl, CO and an adatom, a finer k-mesh than the energies' moved an energy of adsorption by up to 0.01 eV (0.7%), a wider cell (where the site was the same) by 0.01 eV (0.6%), and more held layers by 0.04 eV (2.3%), where the percentages are of those energies' mean size.", "method": "Plane-wave PAW DFT. rev-vdW-DF2 made the structures and vibrations, from starts that learned potentials proposed, and r²SCAN+rVV10, optB88-vdW and RPBE are single points on those structures. optB88-vdW is close kin to rev-vdW-DF2, so their agreement shows little, and RPBE has no dispersion, so it binds large fragments too weakly. A star marks what is adsorbed. Each fragment is alone in its cell on a clean face, where a film that grows is crowded and rough. Energies are electronic, with no zero-point energy unless they say so. The slab is Al66Ta18, with its lowest 48 atoms held, in a cell of 1.40 nm² by 25 Å, with a dipole correction. Its k-mesh is 2×2 shifted for structures and 3×3 for energies, which are extrapolated from a Gaussian smearing of 0.2 eV. Each energy had a search for lower electronic states. rev-vdW-DF2's also tested for a magnet, and the other methods have spin only where it found one. Free molecules and solids were relaxed in rev-vdW-DF2 too, in cells and meshes of their own, and each method has one cutoff for them and the slab. Atoms count as bonded within 1.22 times the sum of their covalent radii plus 0.1 Å, and hollows of different stacking aren't told apart. Wavenumbers are with the slab held still, so by the reduced mass the stretch of a bond to one of its atoms is too low, by up to about half where that atom is much the lighter.", "search": "The learned potential PET-MAD relaxed 112 starts, which were made by docking it at random sites. It then tried 64 changes to the lowest. Another learned potential relaxed 144 more starts. DFT relaxed 5 of the proposed structures.", "known_errors": ["Against 9 binding energies of H, O and small molecules on Ru, Rh and Ir, derived from measurements, the mean absolute error was 0.33 eV (29% of the mean size) in rev-vdW-DF2, 0.49 (43%) in r²SCAN+rVV10, 0.33 (29%) in optB88-vdW and 0.29 (25%) in RPBE. In rev-vdW-DF2, all of them were too strong. RPBE's error is mostly that of NH₃ and two alkanes, which it binds too weakly or not at all. In rev-vdW-DF2, 7 differences between them of over 0.2 eV (0.61 on average) were 25% off, and 100% had the right sign. So rev-vdW-DF2 missed our pass mark (0.2 eV and 25%, with differences under 50% off and 85% right in sign). Trends between faces are barely tested. No measured case had a halogen, a precursor or a large ligand, or was on Mo or a compound.", "In all 26 whole reactions that were checked against tabulated enthalpies (of metal halides, carbonyls and RuO₄), all four methods put the way from the gaseous precursor to the film too far uphill, by a mean 1.6 to 1.9 eV a molecule (47% to 57% of the mean size). Their spread doesn't show this error, and how it's shared among the steps is unknown.", "A random 75 early fragments were searched again, about three times as hard and from another seed. In rev-vdW-DF2 that found a state over 0.1 eV lower (3% of a mean formation energy) in 6 of them, by at most 0.8 eV. The larger ones among them had had about 50 to 65 starts on PET-MAD, where later ones have 112."], "first_starts_that_became_something_else_on_PET-MAD": {"Al(CH3)F* + Cl*": 1}, "adsorption_energy_eV": {"reaction": "Al(CH3)ClF(g) → Al(CH3)ClF*", "rev-vdW-DF2": -2.05, "r²SCAN+rVV10": -2.26, "optB88-vdW": -2.05, "RPBE": -1.29, "range": "0.97 eV, 51% of their mean size (0.21 eV without RPBE)", "signs": "agree"}, "formation_energy_eV": {"reaction": "Al(solid) + CH4(g) + HCl(g) + HF(g) → Al(CH3)ClF* + 1.5 H2(g)", "rev-vdW-DF2": -3.84, "r²SCAN+rVV10": -4.05, "optB88-vdW": -4.12, "RPBE": -2.94, "range": "1.18 eV, 32% of their mean size (0.28 eV without RPBE)", "signs": "agree"}, "desorption": {"about": "Whole, by detailed balance with an ideal gas, assuming that every collision sticks with no barrier, on 15 sites a nm². It may react sooner. The adsorbate's atoms vibrate harmonically on a rigid slab, with imaginary modes and those under 50 cm⁻¹ raised to that, which understates the entropy of what is loosely bound.", "°C": [200, 300, 400], "rev-vdW-DF2_zero_point_change_on_adsorbing_eV": 0.0, "free_energy_of_adsorption_at_10_Pa_eV": {"rev-vdW-DF2": [-0.71, -0.44, -0.17], "r²SCAN+rVV10": [-0.92, -0.65, -0.39], "optB88-vdW": [-0.71, -0.44, -0.18], "RPBE": [0.05, 0.32, 0.59]}, "log10_rate_constant_per_s": {"rev-vdW-DF2": [-3.6, 0.0, 2.5], "r²SCAN+rVV10": [-5.9, -1.9, 0.9], "optB88-vdW": [-3.7, 0.0, 2.5], "RPBE": [4.5, 6.7, 8.2], "range": [10.4, 8.6, 7.3], "range_without_RPBE": [2.3, 1.9, 1.6]}}, "in_rev-vdW-DF2": {"bonded": "Al to 4 Al and 1 Ta; Cl to 1 Al; F to 1 Al", "bonds_to_the_slab_Å": {"Al1–Ta(s)": [2.81], "Al1–Al(s)": [2.85, 3.0, 3.02, 3.14], "Cl6–Al(s)": [2.38], "F7–Al(s)": [1.88]}, "own_bonds_Å": {"Al1–C2": 1.97, "C2–H3": 1.1, "C2–H4": 1.1, "C2–H5": 1.1, "Al1–Cl6": 2.36, "Al1–F7": 1.87}, "bader_charge_e": -0.85, "bader_charges_e": {"Al1": 1.72, "C2": -0.7, "H3": -0.01, "H4": -0.02, "H5": 0.01, "Cl6": -0.88, "F7": -0.96}, "work_function_eV": {"clean": 4.01, "with_it": 4.28}, "d_band_centre_of_the_bonded_atoms_when_clean_eV": 0.47, "largest_move_of_a_slab_atom_Å": 0.13, "wavenumbers_cm-1": "38 64 85 88 131 166 173 178 212 298 343 431 614 638 647 1182 1391 1392 2916 2987 2997", "poses_and_their_eV_above_it_on_the_structures_mesh": [["Al to 4 Al and 1 Ta; Cl to 1 Al; F to 1 Al", 0.0], ["Al to 3 Al and 1 Ta; Cl to 1 Al; F to 1 Al", 0.08]], "structure_Å": "Al1 0.00 0.00 1.58; C2 -1.37 0.19 2.98; H3 -2.16 -0.57 2.90; H4 -1.87 1.18 2.95; H5 -0.90 0.10 3.98; Cl6 1.33 -1.76 2.43; F7 1.18 1.43 1.88; Ta(s) -0.07 -0.12 -1.23; Al(s) -1.46 2.03 -0.09; Al(s) 1.34 -2.27 0.10; Al(s) 1.36 2.04 0.11; Al(s) -1.45 -2.26 -0.06"}, "run_times": ["a search for a fragment's poses with the learned potential PET-MAD (91 atoms): 378 s on 16 vCPUs (AMD EPYC).", "relaxations with a learned potential, and not DFT (91 atoms): 24 s on one shared H100.", "rev-vdW-DF2 relaxation of a slab, 6 runs (84 to 91 atoms): 35 to 274 s each on 16 vCPUs (AMD EPYC).", "rev-vdW-DF2 single point on a slab, with a search for lower electronic states, 4 runs (84 to 91 atoms): 18 to 573 s each on 16 vCPUs (AMD EPYC, Intel Xeon).", "r²SCAN+rVV10 single point on a slab, with a search for lower electronic states, 2 runs (84 to 91 atoms): 126 to 274 s each on 16 vCPUs (AMD EPYC, Intel Xeon).", "optB88-vdW single point on a slab, with a search for lower electronic states, 2 runs (84 to 91 atoms): 29 to 55 s each on 16 vCPUs (AMD EPYC).", "RPBE single point on a slab, with a search for lower electronic states, 2 runs (84 to 91 atoms): 28 to 42 s each on 16 vCPUs (AMD EPYC).", "rev-vdW-DF2 force constants of an adsorbate by finite differences in the DFT code, 2 runs (91 atoms): 308 to 408 s each on 16 vCPUs (AMD EPYC)."]}